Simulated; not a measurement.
{"formula": "MgGaCrO4", "space_group": "P4_122", "property": "band gap and magnetic moments under pressure", "method": {"name": "r²SCAN+U (U = 1 eV on Cr), from cells of slightly less and more volume with the shape and atoms relaxed, at 0 K", "program": "dft", "known_error": "In our tests of r²SCAN on nine mostly stiff crystals without moments, the gap's dE/d ln V was on average 1.0 eV from the measured one and its dE/dP 7 meV per GPa, though a soft crystal's error per GPa can be many times that, and those tests say nothing of a magnet's slopes."}, "notes": ["The remaining notes are on the crystal's structure and ground state.", "In our tests on oxides, the gap in r²SCAN with a U missed measured ones by 0.5 eV on average, and was about as often too wide as too narrow.", "r²SCAN+U can choose the wrong magnetic order, or give one to a crystal that really has none."], "caution": "Some of these results are doubtful; see the notes after them.", "values": {"gap_slope_with_pressure_meV_per_GPa": null, "gap_slope_with_log_volume_eV": null, "least_direct_gap_slope_with_log_volume_eV": null, "log_moment_slope_with_log_volume": 0.18, "hydrostatic_bulk_modulus_GPa": 186}, "structure": {"cell": {"a": 5.909, "c": 8.326}, "sites": [["Mg", "4c", 0.2492, 0.2492, 0.375], ["Ga", "4a", 0, 0.2498, 0], ["Cr", "4b", 0.5, 0.2518, 0], ["O", "8d", 0.0234, 0.2495, 0.7613], ["O", "8d", 0.2485, 0.4775, 0.9898]], "relaxed_in": "r²SCAN+U (U = 1 eV on Cr)", "starting_structure": "a calculated one from the Open Quantum Materials Database"}, "ground_state": {"method": "r²SCAN+U", "program": "dft", "energy_above_hull_meV_per_atom": 22, "band_gap_eV": 3.92, "magnetic_order": "antiferromagnetic"}, "notes_on_the_results": {"notes": ["With 2% less and more volume (steps of 0.02 in ln V), and the shape and atoms relaxed, in the same magnetic order, the pressure changes by +3.89 and −3.57 GPa, which is a bulk modulus of 186 GPa. Each 1% of volume changes a by 0.33% and c by 0.34%.", "The r²SCAN+U gap changes by +46 meV when squeezed and by −73 meV when stretched. Those make no single slope. The squeezed side alone gives a dE/d ln V of −2.32 eV and the stretched side −3.66, and neither counts as a result.", "The least direct gap changes by +50 meV when squeezed and by −77 meV when stretched. Those make no single slope. The squeezed side alone gives a dE/d ln V of −2.52 eV and the stretched side −3.85, and neither counts as a result.", "The integral of the spin density's size, which is 0.45 μB per atom, changes by −0.35% when squeezed and by +0.36% when stretched, so d ln m/d ln V is 0.18.", "The remaining notes are on the crystal's structure and ground state.", "The crystal lies 22 meV per atom above another structure of this formula, one from OQMD in space group P4_122 too but with its atoms arranged differently."]}, "run_times": {"this_property": ["r²SCAN+U relaxation in a fixed cell, 5 runs (56 atoms, 5×5×5 k-mesh, spin-polarised): from 63 s (2 steps) to 1.7 min (4 steps) on 16 vCPUs (AMD EPYC), summing to 7.0 min.", "r²SCAN+U single point with band energies, 3 runs (56 atoms, 5×5×5 k-mesh, bands at 26 k-points, spin-polarised): 70 to 80 s each on 16 vCPUs (AMD EPYC), summing to 3.8 min.", "Together these used 2.9 vCPU-hours."]}}